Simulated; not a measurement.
{"step": "CH2CCHCH* + O* → CH2CCHC* + OH*", "face": "Ir(111)", "about": "Part of a network of reactions for the thermal atomic layer deposition of Ir on itself. The slab was cut from the crystal at rev-vdW-DF2's lattice (a = 3.859 Å), and is 11.1 Å thick, with its lowest 67% of atoms held. In rev-vdW-DF2's tests of this slab with Cl, CO and an adatom, a finer k-mesh than the energies' moved an energy of adsorption by up to 0.02 eV (1.0%), a wider cell (where the site was the same) by 0.05 eV (2.3%), and more held layers by 0.06 eV (2.9%), where the percentages are of those energies' mean size.", "method": "Plane-wave PAW DFT in our DFT code. rev-vdW-DF2 made the structures and vibrations, from starts that learned potentials proposed, and r²SCAN+rVV10, optB88-vdW and RPBE are single points on those structures. optB88-vdW is close kin to rev-vdW-DF2, so their agreement shows little, and RPBE has no dispersion, so it binds large fragments too weakly. A star marks what is adsorbed. Each fragment is alone in its cell on a clean face, where a film that grows is crowded and rough. Energies are electronic, with no zero-point energy unless they say so. The slab is Ir96, with its lowest 64 atoms held, in a cell of 1.03 nm² by 27.5 Å, with a dipole correction. Its k-mesh is 2×2 shifted for structures and 3×3 shifted for energies, which are extrapolated from a Gaussian smearing of 0.2 eV. Each energy had a search for lower electronic states. rev-vdW-DF2's also tested for a magnet, and the other methods have spin only where it found one. Wavenumbers are with the slab held still, so by the reduced mass the stretch of a bond to one of its atoms is too low, by up to about half where that atom is much the lighter. Reactants and products are each at their lowest found, and apart, from runs that aren't among those timed here. Atoms count as bonded within 1.22 times the sum of their covalent radii plus 0.1 Å, and hollows of different stacking aren't told apart.", "search": "The learned potential PET-MAD began 18 scans and 40 guesses with the bonds half made, and refined the lowest, which it also tried at 24 other places. Another learned potential climbed from 32 copies of the lowest tops. DFT tried 4 of the lowest paths, and a lower one may exist. Moves between sites and conformers are taken to be faster than the step. One calculator jumped between all these structures, which is the likely cause of any warning on its trajectory's energy.", "known_errors": ["Against 15 barriers of small molecules on Ru, Rh, Ir and NiAl, derived from measurements (three are those of functionals that match molecular beams, one of them RPBE), the mean absolute error was 0.41 eV (46% of the mean size) in rev-vdW-DF2, 0.50 (55%) in r²SCAN+rVV10, 0.35 (39%) in optB88-vdW and 0.16 (18%) in RPBE. On average rev-vdW-DF2 put the 7 from the gas 0.56 eV (77%) too low, the 5 splittings on the surface 0.29 eV (31%) too low and the 3 recombinations 0.28 eV (22%) too high. In rev-vdW-DF2, 29 differences between them of over 0.2 eV (0.87 on average) were 58% off, and 86% had the right sign. So rev-vdW-DF2 missed our pass mark (0.2 eV and 25%, with differences under 50% off and 85% right in sign). RPBE met it. Trends between faces are barely tested. No measured case had a halogen, a precursor or a large ligand, or was on Mo or a silicide.", "A random 162 steps were searched again on PET-MAD alone, about three times as hard and from another seed. In rev-vdW-DF2 its top was over 0.1 eV lower (about 14% of a typical barrier) in 24, and that much higher in 11. Only 10 of the lower ones were converged saddles that lead to the products, and those were at most 0.5 eV lower.", "As a test of the program alone, VASP made r²SCAN+rVV10 single points on the same structures for 1099 steps of smaller fragments without spin. Its barriers differed from our DFT code's by a mean 0.004 eV (0.6% of their mean size), and by at most 0.03."], "outcome": "The top is a saddle that was converged on DFT's forces, with a negative curvature along its mode. DFT relaxations from its two sides gave the structures before and after it. Those could stop at 0.05 eV/Å, so either may be a shelf and no true minimum.", "top_above_the_reactants_eV": {"rev-vdW-DF2": 1.35, "r²SCAN+rVV10": 1.45, "optB88-vdW": 1.41, "RPBE": 1.38, "range": "0.10 eV, 7% of their mean size (0.10 eV without RPBE)"}, "reaction_energy_eV": {"rev-vdW-DF2": 0.25, "r²SCAN+rVV10": 0.25, "optB88-vdW": 0.29, "RPBE": 0.24, "range": "0.05 eV, 19% of their mean size (0.04 eV without RPBE)", "signs": "agree"}, "rates": {"about": "By transition-state theory, at kT/h over the highest in free energy of the top and the two sides, with no tunnelling, diffusion or count of equivalent paths. Where two fragments meet, a constant is per site, and is to be multiplied by both coverages. The adsorbate's atoms vibrate harmonically on a rigid slab, with imaginary modes and those under 50 cm⁻¹ raised to that, which understates the entropy of what is loosely bound.", "°C": [200, 300, 400], "forward": {"rev-vdW-DF2_zero_point_change_to_the_top_eV": -0.15, "rev-vdW-DF2_prefactor_over_the_top_at_300_°C_per_s": "8.7e+12", "log10_rate_constant_per_s": {"rev-vdW-DF2": [0.1, 2.4, 4.0], "r²SCAN+rVV10": [-1.0, 1.5, 3.3], "optB88-vdW": [-0.5, 1.9, 3.6], "RPBE": [-0.1, 2.2, 3.8], "range": [1.1, 0.9, 0.7], "range_without_RPBE": [1.1, 0.9, 0.7]}}, "backward": {"rev-vdW-DF2_zero_point_change_to_the_top_eV": -0.15, "rev-vdW-DF2_prefactor_over_the_top_at_300_°C_per_s": "7.2e+12", "log10_rate_constant_per_s": {"rev-vdW-DF2": [2.7, 4.5, 5.8], "r²SCAN+rVV10": [1.7, 3.6, 5.1], "optB88-vdW": [2.6, 4.4, 5.7], "RPBE": [2.3, 4.2, 5.5], "range": [1.0, 0.9, 0.7], "range_without_RPBE": [1.0, 0.9, 0.7]}}}, "in_rev-vdW-DF2": {"apart": {"CH2CCHCH*": "C to 2 Ir; C to 1 Ir (×2); C to 3 Ir", "O*": "O to 3 Ir", "CH2CCHC*": "C to 3 Ir; C to 1 Ir (×2); C to 2 Ir", "OH*": "O to 2 Ir"}, "along_the_path": {"before": {"eV_against_the_top_on_the_structures_mesh": -1.34, "parting_C1–H2_Å": 1.1, "forming_H2–O9_Å": 2.35, "bonded": "C to 2 Ir; C to 1 Ir (×2); C to 3 Ir; O to 3 Ir"}, "top": {"eV_against_the_top_on_the_structures_mesh": 0.0, "parting_C1–H2_Å": 1.41, "forming_H2–O9_Å": 1.24, "bonded": "C to 3 Ir; C to 1 Ir (×2); C to 2 Ir; O to 2 Ir"}, "after": {"eV_against_the_top_on_the_structures_mesh": -0.68, "parting_C1–H2_Å": 2.31, "forming_H2–O9_Å": 0.98, "bonded": "C to 3 Ir; C to 1 Ir (×2); C to 2 Ir; O to 2 Ir"}}, "at_the_top": {"bonds_to_the_slab_Å": {"C1–Ir(s)": [1.97, 2.29, 2.33], "C3–Ir(s)": [2.17], "C5–Ir(s)": [2.05, 2.33], "C6–Ir(s)": [2.15], "O9–Ir(s)": [2.04, 2.17]}, "own_bonds_Å": {"C1–H2": 1.41, "C1–C3": 1.45, "C3–H4": 1.1, "C3–C5": 1.45, "C5–C6": 1.47, "C6–H7": 1.09, "C6–H8": 1.1, "H2–O9": 1.24}, "bader_charge_e": -1.07, "bader_charges_e": {"C1": -0.43, "H2": 0.42, "C3": -0.08, "H4": 0.07, "C5": -0.19, "C6": -0.1, "H7": 0.05, "H8": 0.03, "O9": -0.84}, "work_function_eV": {"clean": 5.75, "with_it": 5.15}, "d_band_centre_of_the_bonded_atoms_when_clean_eV": -2.13, "largest_move_of_a_slab_atom_Å": 0.14, "wavenumbers_cm-1": "1586i 176 227 249 275 360 369 434 466 470 519 571 617 734 864 946 980 1016 1072 1139 1174 1276 1379 1404 2959 3020 3039", "structure_Å": "C1 0.00 0.00 1.51; H2 -1.32 -0.06 1.99; C3 1.21 0.52 2.12; H4 1.16 1.26 2.93; C5 2.50 0.01 1.70; C6 3.74 0.66 2.14; H7 4.52 -0.01 2.52; H8 3.61 1.55 2.78; O9 -2.50 0.04 1.61; Ir(s) -0.01 -1.31 0.04; Ir(s) -1.39 1.16 0.12; Ir(s) 1.37 1.20 0.05; Ir(s) 2.72 -1.27 0.11; Ir(s) 4.12 1.15 0.09; Ir(s) -2.77 -1.27 0.07"}}, "run_times": ["a search for a fragment's poses with the learned potential PET-MAD (104 atoms): 454 s on 16 vCPUs (AMD EPYC).", "a search for a step's saddles with the learned potential PET-MAD (105 atoms): 3,565 s on 16 vCPUs (Intel Xeon).", "rev-vdW-DF2 search for a saddle and its ends in our DFT code, with the learned potential PET-MAD choosing the steps, 2 runs (105 atoms): 1,062 to 1,462 s each on 16 vCPUs (AMD EPYC, Intel Xeon).", "rev-vdW-DF2 relaxation of a slab in our DFT code (96 atoms): 58 s on 16 vCPUs (AMD EPYC).", "rev-vdW-DF2 single point on a slab in our DFT code, with a search for lower electronic states, 3 runs (96 to 105 atoms): 30 to 3,085 s each on 16 vCPUs (AMD EPYC, Intel Xeon).", "r²SCAN+rVV10 single point on a slab in our DFT code, with a search for lower electronic states, 2 runs (96 to 105 atoms): 206 to 260 s each on 16 vCPUs (AMD EPYC).", "optB88-vdW single point on a slab in our DFT code, with a search for lower electronic states, 2 runs (96 to 105 atoms): 52 to 160 s each on 16 vCPUs (AMD EPYC, Intel Xeon).", "RPBE single point on a slab in our DFT code, with a search for lower electronic states, 2 runs (96 to 105 atoms): 39 to 62 s each on 16 vCPUs (AMD EPYC).", "searches for saddles and their ends with a learned potential, and not DFT (105 atoms): 14 s on one shared H100.", "rev-vdW-DF2 force constants of an adsorbate by finite differences in our DFT code, 2 runs (105 atoms): 795 to 1,253 s each on 16 vCPUs (Intel Xeon)."]}